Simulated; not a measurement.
{"defect": "Al in place of Zn", "passivant": "H", "place": "2.3 Å into the amorphous InGaZn₄O₇ from interface 1, amorphous InGaZn₄O₇ under amorphous Al₂O₃", "stack": "amorphous Al₂O₃ on amorphous InGaZn₄O₇", "series": ["H beside an impurity on one Zn site of amorphous InGaZn₄O₇ (at Zn45) in a stack of amorphous Al₂O₃ on amorphous InGaZn₄O₇, by the impurity", "H beside Al on the Zn site of amorphous InGaZn₄O₇ in a stack of amorphous Al₂O₃ on amorphous InGaZn₄O₇, by its depth at interface 1, amorphous InGaZn₄O₇ under amorphous Al₂O₃"], "model": "The clean cell has 273 atoms and is 11.0 × 11.0 Å in the plane. It repeats 14 Å of amorphous InGaZn₄O₇ and 11 Å of amorphous Al₂O₃, with no vacuum. The periodic stack has 14 Å of amorphous InGaZn₄O₇ and 11 Å of amorphous Al₂O₃, with two abrupt interfaces and no hydrogen. Both glasses were melted and quenched together, with walls to keep their cations from mixing, on the learned potential NEP89, and then annealed on the learned potential PET-MAD, while a restraint kept the layers from polarising along the normal. This one was chosen from 10 that r²SCAN relaxed, by their energies, gaps, built-in fields and odd coordinations. r²SCAN aged it by keeping whichever of 490 local disturbances lowered it, and relaxed its atoms and its period at a fixed area. The disorder of so small a cell leaves a built-in field of about 0.6 V/nm in the amorphous Al₂O₃, in r²SCAN. It is one model of many possible local structures.", "method": "Plane-wave PAW DFT in our DFT code, with waves that fade out about a cutoff of 510 eV and end at 561, the one k-point (¼, ¼, ¼) and 0.01 eV of Gaussian smearing. The meta-GGA r²SCAN and the screened hybrid HSE06 each relaxed all the atoms, at a fixed lattice. The learned potential PET-MAD, which knows no charge, relaxed 44 starts of the bare defect and 116 with the passivant, and proposed their forms. Rough neutral single points, and then the relaxed states' orbitals, suggested which charges could be stable with the Fermi level between about 0.0 and 2.7 eV on HSE06's scale below. No charge past ±4 was tried, nor past ±2 in a cell that differs from the clean one only by an O atom or an added H. r²SCAN relaxed the likeliest forms, and any that were built by rule, with the charge +1 or 0 when bare and +2 or 0 with the passivant. In each charge that the bare defect or the passivated one held, it also relaxed any new form among the lowest two that another learned potential found from those forms and 32 or more distortions. For the bare and the passivated defect that search had two rounds, whose starts and forms are counted together, repeats included. The second had more and other distortions, and handed up to twice as many forms to r²SCAN. HSE06 relaxed the lowest of them, and further starts. Each charge's lowest state was then solved again with a free spin and a search for lower electronic states. A charge counts only if it stays at the defect, and its periodic images are removed by this study's own solution of Komsa and Pasquarello's model for layered dielectrics. The single points are only of the charges that HSE06 holds. So small a cell can't show a shallow level. A layer's band edges are calculated apart, in the same functional on a k-mesh, and lined up by the potential at its inner atoms. They are the bulk material's, and lack a thin layer's confinement, though a monolayer's are those of the lone sheet. A crystal's have r²SCAN's shift from spin–orbit coupling, which nothing else has, and a glass's lie in the tails of its bands. No energy has vibrations or temperature.", "known_errors": "Against 10 measured activation energies of H₂'s reaction with dangling bonds and of the H's loss, with zero-point terms, HSE06 was 0.35 eV off on average (16% of their size). That missed our marks, but beat predicting no change between like cases. The others' mean misses were: HISS 0.36 eV (17%), r²SCAN 0.39 eV (18%). At the Si and Ge of a channel, its barriers counted from H₂ in the gas were on average 0.33 eV too low (21%), and its energies to free an H atom 0.48 eV too high (18%). Some of the measured barriers count from H₂ dissolved in the oxide, which could move that first error by 0.1 eV (6%) either way. Those are all in Si, SiGe, SiC or SiO₂, and no other material's, passivant's or step's energy was checked. r²SCAN's anharmonic X–H stretches were on average 2.6% from 12 measured ones, some of them on free surfaces. That failed our check, as it did no better between like cases than predicting no change. Against 10 measured levels of dangling bonds at Si and SiC under SiO₂, HSE06 was 0.58 eV off on average (28% of the gap). That failed our check, as it did no better between like cases than predicting no change. On Si its +1/0 levels were on average 0.31 eV too low (28%), and its 0/−1 levels 0.13 eV too high (12%). On SiC those of a C adatom over a second-layer C, which may not be the measured centre, were 2.01 eV too high (62%). Against 46 measured levels of main-group defects in bulk crystals, placed in the middle of such stacks' channels, HSE06 gave a value for 43, and was 0.13 eV off on average (7% of the gap). That missed our marks, but beat predicting no change between like cases. Against 24 measured levels of transition metals placed likewise, HSE06 was 0.18 eV off on average (13% of the gap). That passed our check. Against 9 measured levels in insulators, which are less surely assigned, HSE06 gave a value for 7, and was 0.54 eV off on average (8% of the insulator's calculated gap), mostly too low. That missed our marks, but beat predicting no change between like cases. Against 36 measured valence offsets at insulators, HSE06 was 0.73 eV off on average (36% of their size), mostly too low. That missed our marks, but beat predicting no change between like cases. HSE06's isotropic hyperfine couplings were a median of 22% from 9 measured ones. That missed our marks, but beat predicting no change between like cases. A 4×4 k-mesh moved r²SCAN's formation energies of seven defects by up to 0.03 eV (about 1%) in a stack on Si that is 12 Å wide, and a Si vacancy's by 0.18 eV (about 5%) in one of 11 Å. The search for forms had one round unless the method says two, and it can miss a lower one, above all in a glass. After one round, a harder search put some charge over 0.1 eV lower in r²SCAN in 18 of 70 random defects, by 0.55 eV on average (19% of those formation energies) and up to 1.3. After two, a third round did so in 8 of 50 others, by 0.47 eV on average (23% of those formation energies) and up to 1.0. A state with fewer than two unpaired electrons had our DFT code's light search for lower electronic states, and its standard one lowered none of 180 such states. In 139 defects, VASP's r²SCAN levels on the same structures differed by 0.02 eV on average (0.8% of the first layer's HSE06 gap). In 73 cases drawn at random, a wider search from another seed found a passivated form over 0.1 eV lower in r²SCAN for 21, by up to 3.44 eV (74% of its binding energy). In 69 cases, VASP's r²SCAN binding energy on the same structures differed by 0.03 eV on average (0.5%).", "notes": ["The lone interstitial: In HSE06's charge +1 it brings the new bonds In18–O88 and O88–H274.", "In HSE06 the valence band of amorphous Al₂O₃ reaches into the gap of amorphous InGaZn₄O₇, to 0.21 eV, so a level or a Fermi level under that lies in that band.", "Bare: None of the other charges that were tried gave HSE06 a deep level in that range. This cell can't show a shallow level.", "With the passivant: Other charges were tried only in r²SCAN, which gave none that HSE06 took up. This cell can't show a shallow level."], "conventions": "Edges, levels and orbitals count from each functional's own valence edge of amorphous InGaZn₄O₇, where that layer comes nearest to the bare defect, though a lone interstitial inside that layer counts from the edge at its own place. A built-in field makes that edge vary with depth, which moves any energy that changes the charge. A binding energy is what it takes to remove the passivant, and a reaction energy is negative where passivation gives energy off. An energy at an edge or at mid-gap has the Fermi level there in amorphous InGaZn₄O₇, and each defect in its lowest held charge. Atoms keep their numbers in the clean stack, added ones follow those, and z runs across the layers. Each near atom is at its periodic image nearest the defect, so a bond may cross the cell's edge. An IAO charge is an atom's charge in our DFT code's intrinsic atomic orbitals.", "band_edges_eV": {"HSE06": {"amorphous InGaZn₄O₇": {"valence": 0.0, "conduction": 2.47}, "amorphous Al₂O₃": {"valence": 0.21, "conduction": 5.65}}, "HISS": {"amorphous InGaZn₄O₇": {"valence": 0.0, "conduction": 3.4}, "amorphous Al₂O₃": {"valence": 0.13, "conduction": 6.64}}, "TASK": {"amorphous InGaZn₄O₇": {"valence": 0.0, "conduction": 2.25}, "amorphous Al₂O₃": {"valence": 0.08, "conduction": 6.19}}, "r²SCAN": {"amorphous InGaZn₄O₇": {"valence": 0.0, "conduction": 1.32}, "amorphous Al₂O₃": {"valence": 0.16, "conduction": 4.53}}}, "binding_energy_eV": {"against a free H atom": {"at the valence edge": {"HSE06": 4.99, "HISS": 5.46, "r²SCAN": 4.17}, "at mid-gap": {"HSE06": 3.75, "HISS": 3.76, "r²SCAN": 3.51}, "at the conduction edge": {"HSE06": 2.52, "HISS": 2.06, "r²SCAN": 2.85}}, "against interstitial H, as found at one place 6.9 Å into the amorphous InGaZn₄O₇": {"at the valence edge, where HSE06 gives that the charge +1": {"HSE06": -0.4, "r²SCAN": -0.34}, "at mid-gap, where HSE06 gives that the charge +1": {"HSE06": -0.4, "r²SCAN": -0.34}, "at the conduction edge, where HSE06 gives that the charge +1": {"HSE06": -0.4, "r²SCAN": -0.34}}}, "reaction_energy_at_mid-gap_eV": {"exchanging atoms with H₂ molecules": {"HSE06": -1.49, "HISS": -1.5, "r²SCAN": -1.17}}, "effect on the gap of amorphous InGaZn₄O₇": {"bare, it has the charge +1 across the gap, as a fixed charge or an ionised donor; with the passivant, it has the charge +2 across the gap, as a fixed charge or an ionised donor": ["HSE06", "HISS", "r²SCAN"]}, "lowest_held_charges_as_the_Fermi_level_rises_through_that_gap": {"bare": {"HSE06": ["+1"], "HISS": ["+1"], "TASK": ["+1"], "r²SCAN": ["+1"]}, "passivated": {"HSE06": ["+2"], "HISS": ["+2"], "r²SCAN": ["+2"]}}, "charge_transition_levels_eV": {"bare": "No deep level was found.", "passivated": "No deep level was found."}, "agreement_of_the_functionals": {"spread_of_the_binding_energy_at_mid-gap": "0.25 eV, or 7% of HSE06's binding energy", "all_give_the_reaction_with_the_elements_one_sign": true, "all_give_one_effect_on_the_gap": true}, "bare_at_mid-gap_in_HSE06": [{"charge": "+1", "net_spin_moment_mu_B": 0, "atoms": [{"atom": "Al274", "bonds_angstrom": {"O219": 1.783, "O142": 1.814, "O249": 1.894, "O102": 1.92, "O118": 2.046}, "iao_charge": 1.14}, {"atom": "Zn64", "bonds_angstrom": {"O88": 1.936, "O112": 1.974, "O103": 2.02, "O90": 2.109}, "bond_angles_degrees": [89.5, 90.5, 94.4, 97.5, 136.2, 163.9], "iao_charge": 1.49, "iao_charge_in_the_clean_stack": 1.49}, {"atom": "O219", "bonds_angstrom": {"Al274": 1.783, "Zn28": 2.06, "In14": 2.096}, "bond_angles_degrees": [102.8, 107.2, 144.5], "iao_charge": -1.05, "iao_charge_in_the_clean_stack": -1.23}], "new_bonds_angstrom": {"O102–Al274": 1.92, "O118–Al274": 2.05, "O142–Al274": 1.81, "O219–Al274": 1.78, "O249–Al274": 1.89}, "broken_bonds_angstrom": {"Zn64–O219": 2.49}, "largest_move_of_a_host_atom_angstrom": {"within 5 Å": 0.25, "beyond": 0.12}, "included_correction_for_periodic_images_eV": 0.07}], "passivated_in_HSE06": [{"charge": "+2", "net_spin_moment_mu_B": 0, "atoms": [{"atom": "Al274", "bonds_angstrom": {"O219": 1.778, "O142": 1.817, "O249": 1.894, "O102": 1.921, "O118": 2.032}, "iao_charge": 1.15}, {"atom": "H275", "bonds_angstrom": {"O122": 0.963}, "iao_charge": 0.39}, {"atom": "Zn61", "bonds_angstrom": {"O245": 1.926, "O239": 1.955, "O123": 2.055, "O228": 2.09}, "bond_angles_degrees": [96.9, 97.9, 104.9, 110.1, 121.1, 126.9], "iao_charge": 1.51, "iao_charge_in_the_clean_stack": 1.51}, {"atom": "O122", "bonds_angstrom": {"H275": 0.963, "Zn28": 1.966, "Zn23": 2.083, "In22": 2.218}, "bond_angles_degrees": [90.5, 106.2, 106.4, 109.5, 113.3, 128.4], "iao_charge": -0.97, "iao_charge_in_the_clean_stack": -1.24}, {"atom": "Zn62", "bonds_angstrom": {"O114": 1.919, "O142": 1.941, "O81": 1.949, "O258": 2.291}, "bond_angles_degrees": [82.0, 84.0, 108.1, 109.6, 118.5, 131.4], "iao_charge": 1.53, "iao_charge_in_the_clean_stack": 1.52}, {"atom": "O239", "bonds_angstrom": {"Al166": 1.799, "Al180": 1.866, "Zn61": 1.955}, "bond_angles_degrees": [109.6, 111.8, 115.4], "iao_charge": -1.04, "iao_charge_in_the_clean_stack": -1.07}, {"atom": "Zn64", "bonds_angstrom": {"O88": 1.941, "O112": 1.964, "O103": 2.024, "O90": 2.089}, "bond_angles_degrees": [89.4, 90.7, 94.7, 99.5, 136.1, 160.6], "iao_charge": 1.49, "iao_charge_in_the_clean_stack": 1.49}, {"atom": "O219", "bonds_angstrom": {"Al274": 1.778, "Zn28": 2.034, "In14": 2.103}, "bond_angles_degrees": [106.6, 107.6, 141.4], "iao_charge": -1.05, "iao_charge_in_the_clean_stack": -1.23}], "new_bonds_angstrom": {"Zn61–O228": 2.09, "Zn62–O258": 2.29, "O102–Al274": 1.92, "O118–Al274": 2.03, "O122–H275": 0.96, "O142–Al274": 1.82, "O219–Al274": 1.78, "O249–Al274": 1.89}, "broken_bonds_angstrom": {"Zn61–O122": 3.54, "Zn62–O239": 2.84, "Zn64–O219": 2.54}, "largest_move_of_a_host_atom_angstrom": {"within 5 Å": 1.51, "beyond": 0.25}, "included_correction_for_periodic_images_eV": 0.27, "near_atoms_angstrom": {"O219": [0.61, -0.81, -1.25], "Zn28": [-1.42, -0.81, -1.28], "Al274": [1.98, -1.06, -0.14], "H275": [-1.98, 1.06, 0.14], "Zn62": [0.97, 1.84, 0.99], "O81": [0.16, 2.35, -0.7], "O118": [1.05, -1.64, 1.57], "O239": [-0.86, 0.14, 2.35], "O142": [2.36, 0.52, 0.68], "O122": [-2.23, 0.9, -0.77], "O123": [-2.12, -1.88, 0.24], "In14": [1.24, 0.54, -2.74], "Al166": [0.6, -0.65, 3.05], "Zn61": [-2.34, -1.11, 2.14], "Zn23": [-1.35, 2.34, -1.99], "O114": [0.2, 2.51, 2.62], "O103": [-1.38, -1.21, -3.2], "O249": [3.34, -0.89, -1.45], "O102": [2.48, -2.91, -0.07], "Al180": [-1.25, 1.69, 3.31], "Zn64": [0.27, -2.39, -3.2], "O116": [-2.81, 2.01, 2.39], "O258": [2.57, 3.33, 0.3], "Zn38": [2.61, -2.76, 1.93], "O90": [1.63, -1.08, -4.1], "O245": [-4.15, -0.49, 1.96], "O88": [1.75, -3.46, -2.56], "In22": [-4.24, 1.68, -1.28], "Al185": [-2.91, 3.56, 1.49], "O197": [-3.54, 3.32, -0.11], "O228": [-2.62, -2.2, 3.9], "O112": [-0.81, -3.93, -3.78]}}], "hydrogen's_vibrations_in_r²SCAN": {"charge": "+2", "stretches_with_only_that_bond's_atoms_moving_per_cm": [{"bond": "O122–H275", "length_angstrom": 0.967, "with_H": {"harmonic": 3719, "anharmonic_fundamental": 3539}, "with_D": {"harmonic": 2708, "anharmonic_fundamental": 2612}}], "harmonic_modes_of_its_H_with_all_other_atoms_held_per_cm": [636, 861, 3612], "their_zero_point_energy_eV": {"H": 0.317, "D": 0.224}}, "higher_forms_with_the_passivant": {"charge +2": {"HSE06": [{"eV_higher": 0.14, "net_spin_moment_mu_B": 0, "new_bonds_angstrom": {"O102–Al274": 1.91, "O118–Al274": 2.05, "O122–H275": 0.97, "O142–Al274": 1.82, "O219–Al274": 1.78, "O249–Al274": 1.91}, "broken_bonds_angstrom": {"Zn23–O122": 2.47, "Zn64–O219": 2.58}}], "r²SCAN": [{"eV_higher": 0.18, "net_spin_moment_mu_B": 0, "new_bonds_angstrom": {"O102–Al274": 1.91, "O118–Al274": 2.04, "O122–H275": 0.98, "O142–Al274": 1.82, "O219–Al274": 1.78, "O249–Al274": 1.92}, "broken_bonds_angstrom": {"Zn23–O122": 2.49, "Zn64–O219": 2.53}}, {"eV_higher": 0.54, "net_spin_moment_mu_B": 0, "new_bonds_angstrom": {"Zn62–O258": 2.19, "O81–H275": 0.99, "O102–Al274": 1.95, "O118–Al274": 2.01, "O142–Al274": 1.83, "O219–Al274": 1.79, "O249–Al274": 1.91}, "broken_bonds_angstrom": {"Zn62–O239": 2.62, "Zn64–O219": 2.9}}, {"eV_higher": 0.58, "net_spin_moment_mu_B": 0, "new_bonds_angstrom": {"O81–H275": 1.0, "O102–Al274": 1.91, "O118–Al274": 2.03, "O142–Al274": 1.83, "O219–Al274": 1.79, "O249–Al274": 1.92}, "broken_bonds_angstrom": {"Zn23–O81": 2.55, "Zn64–O219": 2.55}}, {"eV_higher": 0.8, "net_spin_moment_mu_B": 0, "new_bonds_angstrom": {"O102–Al274": 1.87, "O118–Al274": 2.03, "O142–Al274": 1.93, "O142–H275": 0.99, "O219–Al274": 1.76, "O249–Al274": 1.88}, "broken_bonds_angstrom": {"Zn64–O219": 2.61}}, {"eV_higher": 0.84, "net_spin_moment_mu_B": 0, "new_bonds_angstrom": {"O102–Al274": 1.83, "O118–H275": 1.01, "O142–Al274": 1.8, "Al166–O211": 2.07, "O219–Al274": 1.75, "O249–Al274": 1.76}}, {"eV_higher": 0.91, "net_spin_moment_mu_B": 0, "new_bonds_angstrom": {"O102–Al274": 1.81, "O142–Al274": 1.86, "O142–H275": 1.0, "O219–Al274": 1.74, "O249–Al274": 1.77}, "broken_bonds_angstrom": {"Zn62–O142": 2.39}}, {"eV_higher": 1.0, "net_spin_moment_mu_B": 0, "new_bonds_angstrom": {"O102–Al274": 1.88, "O118–Al274": 1.92, "O142–Al274": 1.79, "O219–Al274": 1.77, "O249–Al274": 2.19, "O249–H275": 0.98}}]}}, "run_times": ["r²SCAN relaxation in our DFT code, 47 runs (273 to 274 atoms): 41 to 519 s each on 16 vCPUs (AMD EPYC, Intel Xeon).", "search of the defect's forms with the learned potential PET-MAD, 6 runs (273 to 274 atoms): 207 to 840 s each on 16 vCPUs (AMD EPYC, Intel Xeon).", "r²SCAN single point with a search for lower states in our DFT code, 6 runs (273 to 274 atoms): 135 to 197 s each on 16 vCPUs (AMD EPYC, Intel Xeon).", "r²SCAN rough single points on the proposed forms in our DFT code, 19 runs (273 to 274 atoms): 26 to 234 s each on 16 vCPUs (AMD EPYC, Intel Xeon).", "relaxations with a learned potential, and not DFT, 9 runs (273 to 274 atoms): 6 to 17 s each on one shared H100.", "HSE06 relaxation in our DFT code, 4 runs (273 to 274 atoms): 309 to 611 s each on 16 vCPUs (AMD EPYC, Intel Xeon).", "HSE06 single point with a search for lower states in our DFT code (273 atoms): 607 s on 32 vCPUs (AMD EPYC).", "HSE06 relaxation in our DFT code, 4 runs (273 to 274 atoms): 18 to 34 s each on one H200.", "HSE06 single point with a search for lower states in our DFT code, 4 runs (273 to 274 atoms): 39 to 43 s each on one H200.", "HISS single point with a search for lower states in our DFT code, 2 runs (273 to 274 atoms): 66 to 68 s each on one H200.", "HISS single point with a search for lower states in our DFT code (273 atoms): 625 s on 32 vCPUs (AMD EPYC).", "TASK single point with a search for lower states in our DFT code, 2 runs (273 atoms): 135 to 231 s each on 16 vCPUs (AMD EPYC, Intel Xeon).", "r²SCAN relaxation in our DFT code, 4 runs (274 atoms): 14 to 20 s each on one H100.", "r²SCAN displacements of hydrogen in our DFT code (274 atoms): 613 s on 16 vCPUs (Intel Xeon).", "HSE06 relaxation in our DFT code (274 atoms): 3,290 s on 32 vCPUs (AMD EPYC)."]}